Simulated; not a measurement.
{"film": "amorphous In₂O₃", "defect": "one added H", "method": "Plane-wave PAW DFT in VASP 6.6.1, with the potentials In_d, Ga_d_GW, Zn, O and H, at 450 eV, in a periodic amorphous cell of about 72 metal atoms, made self-consistent at the one k-point (¼, ¼, ¼). Each run begins with a rough one in PBEsol, which in a charged cell gives a BRMIX warning, as it starts from neutral atoms. Every run is a single point at a structure that r²SCAN relaxed in our DFT code, in a cell that a learned potential had quenched. A defect's structure is a minimum from a search about one site. It needn't be the lowest there, nor its charge the stable one. The cell has one defect for about 100 O, and a uniform background cancels any charge. Its O are matched to the perfect film's by the least movement, which also names any vacant site, and a distance from the defect is from the nearest of that site and its H. r²SCAN and LAK are meta-GGAs, and HSE06 is a screened hybrid. A quadrupole coupling, as NMR sees it, is C_Q = eQV_zz/h, where V_zz is the largest principal value in size of the electric field gradient at the nucleus, with the atoms at rest and no spin. η is that tensor's asymmetry, from 0 to 1, and near 1 the sign of C_Q means little. Q is 2.85783 for ²H, −25.58 for ¹⁷O, 772 for ¹¹⁵In, 107 for ⁷¹Ga and 122 for ⁶⁷Zn, in mb (Pyykkö, Mol. Phys. 116, 1328, 2018), the last good to 8%. The cores are frozen, so their polarisation is left out. The atoms described are any H, any hydroxyl's O, the nearest metal to any H on metal and, where electrons are trapped, the nearby metal or pair of metals whose spheres gain most s electrons in r²SCAN. Beside an H, those must also match the metals that hold the electrons in our DFT code. If that leaves no O or no metal, the most changed one is added, which is that within 4 Å whose 1s level the defect moves most, up or down. In, Ga and Zn count as bonded to O within 2.65, 2.35 and 2.5 Å, and to H within 2.45, 2.2 and 2.25, and H to O within 1.3.", "film's_making": "The film is modelled by 7 cubic, periodic and stoichiometric cells of 180 atoms, with no surface and no hydrogen of their own. A learned potential cooled each from a melt, at 30 K/ps from 1,900 to 700 K, at no pressure. Most compositions were cooled more slowly, but those like this one then tend to crystallise. 5 more of this film's cells were dropped for beginning to crystallise. r²SCAN relaxed the cells to zero pressure, though a cube keeps a shear stress of about 1 GPa, and aged them: it put a vacancy (neutral, and +2) or a proton at each O, or a hydride beside each metal atom, relaxed, undid that and relaxed again, and kept any form that was over 0.04 eV lower with no O–O or metal–metal bond. A wider search can still find lower ones. A sputtered or ALD film isn't made so, and its structure may differ.", "known_errors": "Against PySCF's r²SCAN with all electrons in 11 small molecules, the gradients at In, Ga and Zn were on average 10 to 12% too small with the usual potentials, and 2 to 4% with semicore ones, which free the next s and p shells. With either they were about 4% too small at O, and 3% too large at H. In four cells of amorphous InGaZnO₄, semicore potentials raised In's by 10%, Ga's by 9% and Zn's by 4%. No value here is corrected for that. In five defects' cells with the usual potentials, a cutoff of 600 eV or four k-points moved an element's in r²SCAN by under 1% on average. No larger cell was tried, and no second code has repeated a film.", "lab_check": "Against seven measured couplings of Zn, Ga and O in crystalline oxides and hydroxides, r²SCAN's median miss was 20%, which misses our bar of 15%, LAK's 20% and HSE06's 18%. r²SCAN's were 20 to 26% too small at three Ga, 43% at the one Zn, and up to 17% too large at three O. With semicore potentials, which we tried afterwards, its median miss was 18%. We found none at In or H, or in a film.", "series": "Quadrupole couplings: added H atoms in amorphous In₂O₃", "cell": {"name": "cell 7, site 91", "atoms_with_no_defect": "In72 O108", "side_Å": 13.59, "film's_density_g/cm³": 6.77}, "charge": "−1", "hydrogen_is": "a hydroxyl", "atoms_within_4_Å_of_the_defect_or_described_below,_by_their_numbers_in_this_cell,_xyz_in_Å": "H 180: 0.00 0.00 0.00; O 163: -0.06 0.81 -0.62; O 152: 0.01 -1.34 0.83; In 6: 2.00 0.92 -1.05; In 12: -2.20 0.42 -1.19; In 54: -1.72 -0.09 2.04; O 82: -2.17 1.51 0.68; O 155: 2.53 0.42 1.03; O 172: 1.66 -0.93 -2.12; O 100: -1.48 -1.41 -2.08; In 64: -1.06 -2.70 -0.39; In 10: -0.54 2.84 0.56; In 36: 1.89 -1.58 1.66; O 132: -2.78 -1.23 0.55; O 91: 1.72 2.86 -0.13; In 18: 0.03 -0.64 -3.41; O 92: -1.39 1.03 -3.20; In 45: 0.22 1.35 3.58; O 104: 1.55 2.06 -2.90; O 94: 1.39 -0.95 3.60; O 112: 0.57 3.19 2.32; O 141: 3.40 -2.08 0.20", "about_this_form": ["In r²SCAN this form's highest filled level lies over the conduction edge or within 0.3 eV of it, so in a larger cell the band may take its electrons.", "Its H is bonded as at charge +1, and metals nearby trap the two further electrons. Except in Ga-rich films with no In, such forms nearly always lie over their site's form at +1 in HSE06, even with the Fermi level at the conduction edge.", "The film doesn't go back once this defect is undone, so its changes include a lasting rearrangement."], "nuclei": [{"nucleus": "²H of atom 180", "is": "a hydroxyl's H", "neighbours_(and_how_many_O_each_metal_has)": "nearest O at 1.022 and 1.58 Å; its O has In at 2.11 Å (6 O), In at 2.24 Å (6 O), In at 2.40 Å (5 O)", "C_Q_MHz": {"r²SCAN": 0.146, "LAK": 0.142, "HSE06": 0.146}, "η": {"r²SCAN": 0.14, "LAK": 0.16, "HSE06": 0.14}}, {"nucleus": "¹⁷O of atom 163", "is": "a hydroxyl's O", "neighbours_(and_how_many_O_each_metal_has)": "In at 2.11 Å (6 O), In at 2.24 Å (6 O), In at 2.40 Å (5 O); H at 1.022 Å", "from_the_defect_Å": 1.02, "in_the_perfect_film": "In at 2.13 Å (5 O), In at 2.17 Å (5 O), In at 2.29 Å (6 O), In at 2.29 Å (6 O)", "moved_from_there_Å": 0.92, "in_the_perfect_film_in_r²SCAN": {"C_Q_MHz": 2.02, "η": 0.97}, "C_Q_MHz": {"r²SCAN": -4.19, "LAK": -4.59, "HSE06": -4.09}, "η": {"r²SCAN": 0.81, "LAK": 0.67, "HSE06": 0.88}}, {"nucleus": "¹¹⁵In of atom 45", "is": "a metal with a share of the trapped electrons", "neighbours": "O at 2.16, 2.16, 2.26, 2.37 and 2.58 Å; nearest metal In at 2.86 Å", "from_the_defect_Å": 3.84, "in_the_perfect_film": "O at 2.04, 2.11, 2.13, 2.18 and 2.19 Å; nearest metal In at 3.10 Å", "moved_from_there_Å": 0.44, "s_electrons_gained_in_r²SCAN": 0.13, "in_the_perfect_film_in_r²SCAN": {"C_Q_MHz": 176, "η": 0.86}, "C_Q_MHz": {"r²SCAN": 221, "LAK": 229, "HSE06": 237}, "η": {"r²SCAN": 0.19, "LAK": 0.27, "HSE06": 0.21}}, {"nucleus": "¹¹⁵In of atom 54", "is": "a metal with a share of the trapped electrons", "neighbours": "O at 2.15, 2.15, 2.18, 2.21 and 2.45 Å; nearest metal In at 2.86 Å", "from_the_defect_Å": 2.67, "in_the_perfect_film": "O at 2.00, 2.06, 2.08, 2.25 and 2.25 Å; nearest metal In at 3.30 Å", "moved_from_there_Å": 0.28, "s_electrons_gained_in_r²SCAN": 0.05, "in_the_perfect_film_in_r²SCAN": {"C_Q_MHz": 240, "η": 0.96}, "C_Q_MHz": {"r²SCAN": 223, "LAK": 225, "HSE06": 233}, "η": {"r²SCAN": 0.12, "LAK": 0.23, "HSE06": 0.16}}], "other_atoms_within_4_Å": {"columns": "the atom (and its neighbours), its distance from the defect in Å, C_Q in MHz in the perfect film in r²SCAN, the same here in r²SCAN, LAK and HSE06, and η here in r²SCAN", "rows": ["O 152 (In3) 1.58 5.00 3.83 3.52 4.10 0.60", "In 6 (6 O) 2.44 192 145 143 151 0.88", "In 12 (6 O, was 5 O) 2.54 -188 272 269 286 0.45", "O 82 (In3) 2.73 5.24 4.24 3.95 4.44 0.02", "O 155 (In4) 2.76 1.69 -1.32 -1.23 -1.44 0.26", "O 172 (In4) 2.85 2.25 2.35 2.23 2.44 0.31", "O 100 (In4) 2.92 -1.14 -1.06 -1.08 -1.07 0.79", "In 64 (6 O, was 5 O) 2.93 198 155 155 163 0.18", "In 10 (5 O) 2.94 -206 265 261 281 0.78", "In 36 (5 O) 2.97 181 218 214 229 0.29", "O 132 (In5, was In3) 3.09 -1.47 -1.42 -1.38 -1.51 0.68", "O 91 (In4) 3.34 1.36 1.88 1.81 1.91 0.30", "In 18 (5 O) 3.47 383 372 368 390 0.22", "O 92 (In4) 3.64 -1.17 1.40 1.35 1.40 0.53", "O 104 (In4) 3.88 -2.15 3.09 2.88 3.25 0.59", "O 94 (In4, was In3) 3.97 4.16 3.22 3.10 3.59 0.85", "O 112 (In4) 3.99 3.07 3.36 3.27 3.45 0.71", "O 141 (In4) 3.99 2.36 2.23 2.13 2.30 0.55"]}, "run_times": ["r²SCAN ground state, with core levels and field gradients, in VASP, 2 runs (180 to 181 atoms): 506 to 821 s each on 16 vCPUs (AMD EPYC, Intel Xeon).", "LAK ground state, with core levels and field gradients, in VASP (181 atoms): 1,014 s on 16 vCPUs (AMD EPYC).", "HSE06 ground state, with core levels and field gradients, in VASP (181 atoms): 3,103 s on 16 vCPUs (Intel Xeon)."]}